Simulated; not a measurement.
{"formula": "Y(OH)2Br", "space_group": "P2_1/m", "property": "electric field gradients and quadrupole couplings", "method": {"name": "r²SCAN+rVV10", "program": "dft", "known_error": "In our tests on 74 crystals, 83 quadrupole couplings of various elements lay typically 10% from the measured ones, and within 25% four times in five, though small ones can be far off."}, "notes": ["The gradients are for atoms at rest. Vzz is the tensor's principal value of largest size. A coupling is the size of eQVzz/h, for the isotope's tabulated quadrupole moment Q (Stone, IAEA, INDC(NDS)-0833, 2021). A site's number counts its element's sites in the structure's order.", "Our tests had no ²H. Where water or a CH₃, NH₃ or NH₄ group turns, a measured coupling is an average, and can be far smaller.", "The remaining notes are on the crystal's structure and ground state.", "The gap in r²SCAN+rVV10 is typically 20 to 30% too narrow, by our tests."], "caution": "Some of these results are doubtful; see the notes after them.", "structure": {"cell": {"a": 6.21, "b": 3.68, "c": 6.877, "beta": 107.24}, "sites": [["Y", "2e", 0.2132, 0.25, 0.3936], ["O", "2e", 0.0488, 0.25, 0.6553], ["O", "2e", 0.6052, 0.25, 0.4171], ["H", "2e", 0.1461, 0.25, 0.7946], ["H", "2e", 0.6202, 0.25, 0.2808], ["Br", "2e", 0.7261, 0.25, 0.9304]], "relaxed_in": "r²SCAN+rVV10", "starting_structure": "a calculated one, made by putting other elements into a structure from the Materials Project or the Crystallography Open Database and relaxing it with the learned potential PET-OMat"}, "values": {"sites": {"Y": {"Vzz_1e21_V_per_m2": 7.76, "asymmetry": 0.14}, "O1": {"Vzz_1e21_V_per_m2": 11.1, "asymmetry": 0.0, "isotope": "17O", "quadrupole_coupling_size_MHz": 6.9, "highest_NQR_line_MHz": 2.07}, "O2": {"Vzz_1e21_V_per_m2": 11.7, "asymmetry": 0.01, "isotope": "17O", "quadrupole_coupling_size_MHz": 7.27, "highest_NQR_line_MHz": 2.18}, "H1": {"Vzz_1e21_V_per_m2": 4.11, "asymmetry": 0.0, "isotope": "2H", "quadrupole_coupling_size_MHz": 0.284, "highest_NQR_line_MHz": 0.213}, "H2": {"Vzz_1e21_V_per_m2": 4.16, "asymmetry": 0.0, "isotope": "2H", "quadrupole_coupling_size_MHz": 0.288, "highest_NQR_line_MHz": 0.216}, "Br": {"Vzz_1e21_V_per_m2": -10.1, "asymmetry": 0.93, "Vzz_axis": "at 76° to the line to its nearest atom, an H", "isotope": "79Br", "quadrupole_coupling_size_MHz": 75.3, "highest_NQR_line_MHz": 42.8}}}, "ground_state": {"method": "r²SCAN+rVV10", "program": "dft", "energy_above_hull_meV_per_atom": 0, "magnetic_order": "none"}, "notes_on_the_results": {"notes": ["By Löwdin's projections, Br's p orbital along the axis of Vzz holds 1.90 electrons, and the two across it 1.81 each on average. These counts move charge from anions to cations, so they compare only between sites with like neighbours, and to about 0.03 electron. In our tests an imbalance of under 0.2 electron followed the gradient poorly.", "Where the asymmetry is near 1, Vzz's sign and axis say little."]}, "run_times": {"this_property": ["r²SCAN+rVV10 single point with electric field gradients (12 atoms, 240 k-points): 7 s on 16 vCPUs (Intel Xeon).", "r²SCAN+rVV10 single point (12 atoms, 240 k-points): 10 s on 16 vCPUs (Intel Xeon).", "Together these used 4.5 vCPU-minutes."]}}